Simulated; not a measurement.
{"formula": "Pd2Cu2P", "space_group": "Ccc2", "property": "relaxed structure and formation energy", "method": {"name": "r²SCAN", "program": "dft", "known_error": "On compounds other than oxides and halides in our tests, it missed measured formation enthalpies by 0.06 eV per atom and volumes by 1.6% on average. Its competing phases and elements may have used any of our builds. Put on one zero, their energies agreed within 0.13 meV per atom in nine of ten, but about one magnetic run in fifty ended in another state."}, "notes": ["A learned potential took the relaxation's first steps, and DFT finished it. No distortion of lower symmetry was looked for, except any that an order of spins or orbitals brings, so the crystal may be unstable against one.", "The hull is built from a list of measured and predicted phases of these elements, in the same method. Most of those were relaxed by a learned potential and then loosely by DFT, which in a few left the potential's cell as it was.", "In our tests the cohesive energies of 22 transition metals missed by 0.4 eV per atom on average, and a compound carries its elements' errors in proportion.", "The states at the Fermi level are averaged over about 0.1 eV.", "The formation energy is relative to fcc Pd (ferromagnetic in r²SCAN, unlike the real metal; the moments lower that metal by about 10 meV per Pd atom), fcc Cu and black P (measured enthalpies usually start from red P or else from white P, which lies higher).", "Our list of phases has no other structure of this formula, so none was compared.", "The relaxed crystal is itself among the listed phases, one from the Materials Project."], "structure": {"cell": {"a": 6.892, "b": 7.212, "c": 5.46}, "sites": [["Pd", "8d", 0.2028, 0.0524, 0], ["Cu", "8d", 0.0486, 0.3035, 0.3235], ["P", "4c", 0.25, 0.25, 0.6553]], "relaxed_in": "r²SCAN", "before_relaxation": {"source": "a calculated one from the Materials Project", "space_group": "Ccc2", "cell": {"a": 6.899, "b": 7.202, "c": 5.462}, "sites": [["Pd", "8d", 0.2023, 0.0524, 0], ["Cu", "8d", 0.048, 0.3048, 0.3239], ["P", "4c", 0.25, 0.25, 0.6552]]}}, "values": {"formation_energy_eV_per_atom": -0.298, "energy_above_hull_meV_per_atom": 6, "cohesive_energy_eV_per_atom": 4.17, "band_gap_eV": 0.0, "states_at_fermi_level_per_eV_per_atom": 0.35, "unenhanced_sommerfeld_coefficient_mJ_per_K2_per_mol_of_atoms": 0.83, "density_g_per_cm3": 9.08, "volume_Å3_per_atom": 13.57, "magnetic_order": "none", "dimensions_of_bonding": 3, "is_polar": true, "nearest_neighbours_Å": {"Cu–P": 2.29, "Pd–P": 2.36}, "neighbours": {"Pd": "2 P at 2.36 and 2.38 Å (145° apart), 6 Cu at 2.66 to 2.94 Å and 4 Pd (2 at 2.83, 1 at 2.90 and 1 at 2.92 Å)", "Cu": "2 P at 2.29 and 2.31 Å (146° apart), 6 Pd at 2.66 to 2.94 Å and 4 Cu (2 at 2.81, 1 at 2.88 and 1 at 2.91 Å)", "P": "4 Cu (2 at 2.29 and 2 at 2.31 Å) and 4 Pd (2 at 2.36 and 2 at 2.38 Å) [PCu₄Pd₄ triangular dodecahedron]"}, "lowest_mixture_of_other_formulas": [{"formula": "Pd3P", "space_group": "Pnma", "share_of_atoms": 0.48, "formation_energy_eV_per_atom": -0.509, "structure_is_from": "the Materials Project"}, {"formula": "Cu", "share_of_atoms": 0.4}, {"formula": "PdP2", "space_group": "C2/c", "share_of_atoms": 0.12, "formation_energy_eV_per_atom": -0.497, "structure_is_from": "the Materials Project"}], "energy_above_that_mixture_meV_per_atom": 6}, "notes_on_the_results": {"notes": ["No lower state came from starting with parallel spins."]}, "run_times": {"relaxation_and_ground_state": ["The learned potential PET-MAD, first guess at the structure, which DFT may not use (10 atoms): 14 s on 4 vCPUs (AMD EPYC).", "r²SCAN single point, 5 runs (10 atoms): from 14 s (240 k-points, light settings) to 37 s (240 k-points, spin-polarised, light settings) on 4 vCPUs, summing to 2.1 min.", "r²SCAN relaxation (10 atoms, 288 k-points, 7 steps): 16 s on 16 vCPUs (AMD EPYC).", "r²SCAN single point with band energies (10 atoms, 320 k-points, bands at 260 k-points): 18 s on 16 vCPUs (AMD EPYC).", "Together these used 19 vCPU-minutes."]}}